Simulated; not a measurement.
{"formula": "CaIn2F8", "space_group": "C2/m", "property": "Bader charges", "method": {"name": "r²SCAN, with Bader's analysis of the density", "program": "our DFT code", "known_error": "In our tests on over 100 crystals, our DFT code's and VASP's mean charges of an element differed by 0.01 e in the median, and by about 0.3 e at most, in perchlorates, where our DFT code's match a calculation with all the electrons."}, "notes": ["A Bader charge is not an oxidation state: in a salt it's usually smaller, and in an alloy it also counts how the atoms share the space.", "Our own script averages the atoms' charges, and gives any maximum of the density on a bond between two like atoms of a non-metal or metalloid to those atoms.", "The remaining notes are on the crystal's structure and ground state.", "The gap of a halide in r²SCAN is typically 25 to 35% too narrow, by our tests."], "structure": {"cell": {"a": 6.583, "b": 9.733, "c": 4.075, "beta": 102.3}, "sites": [["Ca", "2a", 0, 0, 0], ["In", "4h", 0, 0.3213, 0.5], ["F", "4g", 0, 0.2434, 0], ["F", "4i", 0.3771, 0, 0.202], ["F", "8j", 0.1911, 0.1337, 0.5791]], "relaxed_in": "r²SCAN", "starting_structure": "a calculated one from the Alexandria database"}, "values": {"mean_charges_e": {"Ca": 1.75, "In": 2.23, "F": -0.78}, "mean_basin_volumes_Å3": {"Ca": 12.0, "In": 10.4, "F": 11.8}}, "ground_state": {"method": "r²SCAN", "program": "our DFT code", "energy_above_hull_meV_per_atom": 31, "magnetic_order": "none"}, "run_times": {"this_property": ["Our DFT code, r²SCAN single point with Bader charges (11 atoms, 324 k-points): 34 s on 4 vCPUs (Intel Xeon)."]}}